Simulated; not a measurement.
{"formula": "CuZn11Mo12O48", "space_group": "P1", "property": "electric field gradients and quadrupole couplings", "method": {"name": "r²SCAN+U (U = 3 eV on Cu and 2.7 eV on Mo)", "program": "dft", "known_error": "In our tests on 74 crystals, none a known magnet or with a U, 83 quadrupole couplings lay typically 10% from the measured ones, but small ones can be far off, and in four salts with nearly degenerate d orbitals Fe's Mössbauer splittings were mostly 1.6 to 3 times too large."}, "notes": ["The gradients are for atoms at rest. Vzz is the tensor's principal value of largest size. A coupling is the size of eQVzz/h, for the isotope's tabulated quadrupole moment Q (Stone, IAEA, INDC(NDS)-0833, 2021). A site's number counts its element's sites in the structure's order.", "The gradients are those of the magnetic state, whose order, uneven filling of the orbitals or slight distortion can give a site a gradient or an asymmetry that the structure's symmetry forbids. Where it makes a site's atoms differ, the largest is given. An NQR line leaves out the hyperfine field of that order, which would split it.", "The remaining notes are on the crystal's structure and ground state.", "In our tests on ten oxides and oxychlorides of divalent Cu, the gap in r²SCAN with a U missed measured ones by 0.4 eV on average, and was from 1.0 too narrow to 0.4 too wide.", "r²SCAN+U can choose the wrong magnetic order, or give one to a crystal that really has none."], "caution": "Some of these results are doubtful; see the notes after them.", "values": {"sites": {"Cu": {"Vzz_1e21_V_per_m2": -18.6, "asymmetry": 0.51, "Vzz_axis": "at 75° to its shortest bond (to O)", "isotope": "63Cu", "quadrupole_coupling_size_MHz": 98.9, "highest_NQR_line_MHz": 51.5}, "Zn1": {"Vzz_1e21_V_per_m2": 0.85, "asymmetry": 0.51, "isotope": "67Zn", "quadrupole_coupling_size_MHz": 2.52, "highest_NQR_line_MHz": 0.722}, "Zn2": {"Vzz_1e21_V_per_m2": -1.27, "asymmetry": 0.76, "isotope": "67Zn", "quadrupole_coupling_size_MHz": 3.75, "highest_NQR_line_MHz": 1.03}, "Zn3": {"Vzz_1e21_V_per_m2": 4.22, "asymmetry": 0.37, "isotope": "67Zn", "quadrupole_coupling_size_MHz": 12.4, "highest_NQR_line_MHz": 3.64}, "Zn4": {"Vzz_1e21_V_per_m2": 2.68, "asymmetry": 0.41, "isotope": "67Zn", "quadrupole_coupling_size_MHz": 7.91, "highest_NQR_line_MHz": 2.3}, "Zn5": {"Vzz_1e21_V_per_m2": 2.45, "asymmetry": 0.97, "isotope": "67Zn", "quadrupole_coupling_size_MHz": 7.24, "highest_NQR_line_MHz": 1.92}, "Zn6": {"Vzz_1e21_V_per_m2": 3.68, "asymmetry": 0.95, "isotope": "67Zn", "quadrupole_coupling_size_MHz": 10.9, "highest_NQR_line_MHz": 2.9}, "Zn7": {"Vzz_1e21_V_per_m2": -0.77, "asymmetry": 0.33, "isotope": "67Zn", "quadrupole_coupling_size_MHz": 2.26, "highest_NQR_line_MHz": 0.664}, "Zn8": {"Vzz_1e21_V_per_m2": -0.48, "asymmetry": 0.53, "isotope": "67Zn", "quadrupole_coupling_size_MHz": 1.42, "highest_NQR_line_MHz": 0.407}, "Zn9": {"Vzz_1e21_V_per_m2": 4.5, "asymmetry": 0.62, "isotope": "67Zn", "quadrupole_coupling_size_MHz": 13.3, "highest_NQR_line_MHz": 3.74}, "Zn10": {"Vzz_1e21_V_per_m2": 2.53, "asymmetry": 0.89, "isotope": "67Zn", "quadrupole_coupling_size_MHz": 7.47, "highest_NQR_line_MHz": 2.01}, "Zn11": {"Vzz_1e21_V_per_m2": 2.91, "asymmetry": 0.9, "isotope": "67Zn", "quadrupole_coupling_size_MHz": 8.59, "highest_NQR_line_MHz": 2.31}, "Mo1": {"Vzz_1e21_V_per_m2": -4.36, "asymmetry": 0.46, "isotope": "95Mo", "quadrupole_coupling_size_MHz": 2.32, "highest_NQR_line_MHz": 0.669}, "Mo2": {"Vzz_1e21_V_per_m2": -2.41, "asymmetry": 0.37, "isotope": "95Mo", "quadrupole_coupling_size_MHz": 1.28, "highest_NQR_line_MHz": 0.374}, "Mo3": {"Vzz_1e21_V_per_m2": 4.65, "asymmetry": 0.87, "isotope": "95Mo", "quadrupole_coupling_size_MHz": 2.47, "highest_NQR_line_MHz": 0.669}, "Mo4": {"Vzz_1e21_V_per_m2": 5.05, "asymmetry": 0.84, "isotope": "95Mo", "quadrupole_coupling_size_MHz": 2.69, "highest_NQR_line_MHz": 0.73}, "Mo5": {"Vzz_1e21_V_per_m2": -2.46, "asymmetry": 0.35, "isotope": "95Mo", "quadrupole_coupling_size_MHz": 1.31, "highest_NQR_line_MHz": 0.384}, "Mo6": {"Vzz_1e21_V_per_m2": 3.4, "asymmetry": 0.69, "isotope": "95Mo", "quadrupole_coupling_size_MHz": 1.81, "highest_NQR_line_MHz": 0.504}, "Mo7": {"Vzz_1e21_V_per_m2": -5.43, "asymmetry": 0.61, "isotope": "95Mo", "quadrupole_coupling_size_MHz": 2.89, "highest_NQR_line_MHz": 0.816}, "Mo8": {"Vzz_1e21_V_per_m2": -3.02, "asymmetry": 0.35, "isotope": "95Mo", "quadrupole_coupling_size_MHz": 1.61, "highest_NQR_line_MHz": 0.471}, "Mo9": {"Vzz_1e21_V_per_m2": 4.6, "asymmetry": 0.8, "isotope": "95Mo", "quadrupole_coupling_size_MHz": 2.45, "highest_NQR_line_MHz": 0.67}, "Mo10": {"Vzz_1e21_V_per_m2": -4.88, "asymmetry": 0.96, "isotope": "95Mo", "quadrupole_coupling_size_MHz": 2.6, "highest_NQR_line_MHz": 0.691}, "Mo11": {"Vzz_1e21_V_per_m2": 1.9, "asymmetry": 0.9, "isotope": "95Mo", "quadrupole_coupling_size_MHz": 1.01, "highest_NQR_line_MHz": 0.271}, "Mo12": {"Vzz_1e21_V_per_m2": 3.17, "asymmetry": 0.76, "isotope": "95Mo", "quadrupole_coupling_size_MHz": 1.68, "highest_NQR_line_MHz": 0.463}, "O1": {"Vzz_1e21_V_per_m2": 4.07, "asymmetry": 0.14, "isotope": "17O", "quadrupole_coupling_size_MHz": 2.52, "highest_NQR_line_MHz": 0.754}, "O2": {"Vzz_1e21_V_per_m2": 3.29, "asymmetry": 0.75, "isotope": "17O", "quadrupole_coupling_size_MHz": 2.03, "highest_NQR_line_MHz": 0.56}, "O3": {"Vzz_1e21_V_per_m2": 3.2, "asymmetry": 0.47, "isotope": "17O", "quadrupole_coupling_size_MHz": 1.98, "highest_NQR_line_MHz": 0.571}, "O4": {"Vzz_1e21_V_per_m2": 3.21, "asymmetry": 0.46, "isotope": "17O", "quadrupole_coupling_size_MHz": 1.98, "highest_NQR_line_MHz": 0.573}, "O5": {"Vzz_1e21_V_per_m2": -3.81, "asymmetry": 0.91, "isotope": "17O", "quadrupole_coupling_size_MHz": 2.36, "highest_NQR_line_MHz": 0.634}, "O6": {"Vzz_1e21_V_per_m2": 3.77, "asymmetry": 0.33, "isotope": "17O", "quadrupole_coupling_size_MHz": 2.34, "highest_NQR_line_MHz": 0.687}, "O7": {"Vzz_1e21_V_per_m2": -4.53, "asymmetry": 0.7, "isotope": "17O", "quadrupole_coupling_size_MHz": 2.81, "highest_NQR_line_MHz": 0.78}, "O8": {"Vzz_1e21_V_per_m2": -4.08, "asymmetry": 0.75, "isotope": "17O", "quadrupole_coupling_size_MHz": 2.52, "highest_NQR_line_MHz": 0.695}, "O9": {"Vzz_1e21_V_per_m2": -2.81, "asymmetry": 0.94, "isotope": "17O", "quadrupole_coupling_size_MHz": 1.74, "highest_NQR_line_MHz": 0.464}, "O10": {"Vzz_1e21_V_per_m2": 2.95, "asymmetry": 0.43, "isotope": "17O", "quadrupole_coupling_size_MHz": 1.83, "highest_NQR_line_MHz": 0.53}, "O11": {"Vzz_1e21_V_per_m2": 3.27, "asymmetry": 0.46, "isotope": "17O", "quadrupole_coupling_size_MHz": 2.02, "highest_NQR_line_MHz": 0.584}, "O12": {"Vzz_1e21_V_per_m2": -3.83, "asymmetry": 0.97, "isotope": "17O", "quadrupole_coupling_size_MHz": 2.37, "highest_NQR_line_MHz": 0.631}, "O13": {"Vzz_1e21_V_per_m2": 3.6, "asymmetry": 0.75, "isotope": "17O", "quadrupole_coupling_size_MHz": 2.23, "highest_NQR_line_MHz": 0.615}, "O14": {"Vzz_1e21_V_per_m2": 4.7, "asymmetry": 0.27, "isotope": "17O", "quadrupole_coupling_size_MHz": 2.91, "highest_NQR_line_MHz": 0.86}, "O15": {"Vzz_1e21_V_per_m2": 3.63, "asymmetry": 0.45, "isotope": "17O", "quadrupole_coupling_size_MHz": 2.25, "highest_NQR_line_MHz": 0.651}, "O16": {"Vzz_1e21_V_per_m2": 3.66, "asymmetry": 0.44, "isotope": "17O", "quadrupole_coupling_size_MHz": 2.27, "highest_NQR_line_MHz": 0.657}, "O17": {"Vzz_1e21_V_per_m2": 4.8, "asymmetry": 0.26, "isotope": "17O", "quadrupole_coupling_size_MHz": 2.97, "highest_NQR_line_MHz": 0.88}, "O18": {"Vzz_1e21_V_per_m2": 3.54, "asymmetry": 0.78, "isotope": "17O", "quadrupole_coupling_size_MHz": 2.19, "highest_NQR_line_MHz": 0.6}, "O19": {"Vzz_1e21_V_per_m2": -3.88, "asymmetry": 0.97, "isotope": "17O", "quadrupole_coupling_size_MHz": 2.4, "highest_NQR_line_MHz": 0.638}, "O20": {"Vzz_1e21_V_per_m2": 3.22, "asymmetry": 0.55, "isotope": "17O", "quadrupole_coupling_size_MHz": 1.99, "highest_NQR_line_MHz": 0.568}, "O21": {"Vzz_1e21_V_per_m2": 2.92, "asymmetry": 0.48, "isotope": "17O", "quadrupole_coupling_size_MHz": 1.8, "highest_NQR_line_MHz": 0.52}, "O22": {"Vzz_1e21_V_per_m2": 3.52, "asymmetry": 0.99, "isotope": "17O", "quadrupole_coupling_size_MHz": 2.18, "highest_NQR_line_MHz": 0.579}, "O23": {"Vzz_1e21_V_per_m2": -3.52, "asymmetry": 0.91, "isotope": "17O", "quadrupole_coupling_size_MHz": 2.18, "highest_NQR_line_MHz": 0.585}, "O24": {"Vzz_1e21_V_per_m2": 2.93, "asymmetry": 0.77, "isotope": "17O", "quadrupole_coupling_size_MHz": 1.81, "highest_NQR_line_MHz": 0.498}, "O25": {"Vzz_1e21_V_per_m2": 3.82, "asymmetry": 0.3, "isotope": "17O", "quadrupole_coupling_size_MHz": 2.36, "highest_NQR_line_MHz": 0.697}, "O26": {"Vzz_1e21_V_per_m2": -3.83, "asymmetry": 0.96, "isotope": "17O", "quadrupole_coupling_size_MHz": 2.37, "highest_NQR_line_MHz": 0.631}, "O27": {"Vzz_1e21_V_per_m2": 3.24, "asymmetry": 0.48, "isotope": "17O", "quadrupole_coupling_size_MHz": 2.01, "highest_NQR_line_MHz": 0.578}, "O28": {"Vzz_1e21_V_per_m2": 3.08, "asymmetry": 0.6, "isotope": "17O", "quadrupole_coupling_size_MHz": 1.91, "highest_NQR_line_MHz": 0.539}, "O29": {"Vzz_1e21_V_per_m2": -3.68, "asymmetry": 0.94, "isotope": "17O", "quadrupole_coupling_size_MHz": 2.27, "highest_NQR_line_MHz": 0.607}, "O30": {"Vzz_1e21_V_per_m2": 3.92, "asymmetry": 0.31, "isotope": "17O", "quadrupole_coupling_size_MHz": 2.42, "highest_NQR_line_MHz": 0.714}, "O31": {"Vzz_1e21_V_per_m2": -3.56, "asymmetry": 0.94, "isotope": "17O", "quadrupole_coupling_size_MHz": 2.2, "highest_NQR_line_MHz": 0.588}, "O32": {"Vzz_1e21_V_per_m2": 2.86, "asymmetry": 0.7, "isotope": "17O", "quadrupole_coupling_size_MHz": 1.77, "highest_NQR_line_MHz": 0.493}, "O33": {"Vzz_1e21_V_per_m2": 3.79, "asymmetry": 0.83, "isotope": "17O", "quadrupole_coupling_size_MHz": 2.35, "highest_NQR_line_MHz": 0.639}, "O34": {"Vzz_1e21_V_per_m2": 2.98, "asymmetry": 0.42, "isotope": "17O", "quadrupole_coupling_size_MHz": 1.84, "highest_NQR_line_MHz": 0.535}, "O35": {"Vzz_1e21_V_per_m2": 3.32, "asymmetry": 0.46, "isotope": "17O", "quadrupole_coupling_size_MHz": 2.06, "highest_NQR_line_MHz": 0.594}, "O36": {"Vzz_1e21_V_per_m2": -3.85, "asymmetry": 0.93, "isotope": "17O", "quadrupole_coupling_size_MHz": 2.39, "highest_NQR_line_MHz": 0.638}, "O37": {"Vzz_1e21_V_per_m2": 3.67, "asymmetry": 0.69, "isotope": "17O", "quadrupole_coupling_size_MHz": 2.27, "highest_NQR_line_MHz": 0.632}, "O38": {"Vzz_1e21_V_per_m2": 4.85, "asymmetry": 0.19, "isotope": "17O", "quadrupole_coupling_size_MHz": 3.0, "highest_NQR_line_MHz": 0.895}, "O39": {"Vzz_1e21_V_per_m2": 3.57, "asymmetry": 0.45, "isotope": "17O", "quadrupole_coupling_size_MHz": 2.21, "highest_NQR_line_MHz": 0.64}, "O40": {"Vzz_1e21_V_per_m2": 3.74, "asymmetry": 0.17, "isotope": "17O", "quadrupole_coupling_size_MHz": 2.31, "highest_NQR_line_MHz": 0.69}, "O41": {"Vzz_1e21_V_per_m2": 5.21, "asymmetry": 0.23, "isotope": "17O", "quadrupole_coupling_size_MHz": 3.23, "highest_NQR_line_MHz": 0.957}, "O42": {"Vzz_1e21_V_per_m2": 3.7, "asymmetry": 0.68, "isotope": "17O", "quadrupole_coupling_size_MHz": 2.29, "highest_NQR_line_MHz": 0.639}, "O43": {"Vzz_1e21_V_per_m2": 4.75, "asymmetry": 0.98, "isotope": "17O", "quadrupole_coupling_size_MHz": 2.94, "highest_NQR_line_MHz": 0.781}, "O44": {"Vzz_1e21_V_per_m2": 3.46, "asymmetry": 0.44, "isotope": "17O", "quadrupole_coupling_size_MHz": 2.14, "highest_NQR_line_MHz": 0.62}, "O45": {"Vzz_1e21_V_per_m2": 2.86, "asymmetry": 0.45, "isotope": "17O", "quadrupole_coupling_size_MHz": 1.77, "highest_NQR_line_MHz": 0.513}, "O46": {"Vzz_1e21_V_per_m2": -3.43, "asymmetry": 0.96, "isotope": "17O", "quadrupole_coupling_size_MHz": 2.12, "highest_NQR_line_MHz": 0.566}, "O47": {"Vzz_1e21_V_per_m2": 3.54, "asymmetry": 0.98, "isotope": "17O", "quadrupole_coupling_size_MHz": 2.19, "highest_NQR_line_MHz": 0.582}, "O48": {"Vzz_1e21_V_per_m2": 2.86, "asymmetry": 0.84, "isotope": "17O", "quadrupole_coupling_size_MHz": 1.77, "highest_NQR_line_MHz": 0.48}}}, "structure": {"cell": {"a": 9.719, "b": 10.133, "c": 11.883, "alpha": 114.1, "beta": 100.88, "gamma": 94.16}, "sites": [["Cu", "1a", 0.0011, 0.0025, 0.0006], ["Zn", "1a", 0.0487, 0.1794, 0.8463], ["Zn", "1a", 0.0847, 0.3603, 0.497], ["Zn", "1a", 0.1371, 0.5562, 0.3556], ["Zn", "1a", 0.193, 0.7581, 0.9925], ["Zn", "1a", 0.4363, 0.7788, 0.8462], ["Zn", "1a", 0.4964, 0.981, 0.4862], ["Zn", "1a", 0.5478, 0.178, 0.3461], ["Zn", "1a", 0.5866, 0.36, 0.9955], ["Zn", "1a", 0.6387, 0.5558, 0.8548], ["Zn", "1a", 0.6964, 0.7565, 0.4964], ["Zn", "1a", 0.9364, 0.7801, 0.3468], ["Mo", "1a", 0.1958, 0.0264, 0.2895], ["Mo", "1a", 0.2198, 0.8942, 0.6196], ["Mo", "1a", 0.2997, 0.429, 0.7994], ["Mo", "1a", 0.3377, 0.1076, 0.042], ["Mo", "1a", 0.4116, 0.6465, 0.2208], ["Mo", "1a", 0.4361, 0.5107, 0.5499], ["Mo", "1a", 0.7008, 0.0244, 0.7937], ["Mo", "1a", 0.7182, 0.8911, 0.1192], ["Mo", "1a", 0.7981, 0.4287, 0.3], ["Mo", "1a", 0.8345, 0.1073, 0.5441], ["Mo", "1a", 0.9152, 0.6458, 0.722], ["Mo", "1a", 0.9367, 0.5122, 0.0515], ["O", "1a", 0.0039, 0.5153, 0.6268], ["O", "1a", 0.038, 0.7811, 0.8605], ["O", "1a", 0.0359, 0.6247, 0.0078], ["O", "1a", 0.0957, 0.9139, 0.3326], ["O", "1a", 0.1016, 0.7529, 0.477], ["O", "1a", 0.1267, 0.0233, 0.7088], ["O", "1a", 0.146, 0.9574, 0.1158], ["O", "1a", 0.156, 0.1233, 0.9845], ["O", "1a", 0.153, 0.1994, 0.3559], ["O", "1a", 0.1962, 0.3414, 0.8609], ["O", "1a", 0.2406, 0.3466, 0.6334], ["O", "1a", 0.2515, 0.5064, 0.4876], ["O", "1a", 0.2818, 0.6188, 0.8624], ["O", "1a", 0.2812, 0.5564, 0.2626], ["O", "1a", 0.3039, 0.809, 0.7085], ["O", "1a", 0.3259, 0.7354, 0.1358], ["O", "1a", 0.3513, 0.9821, 0.5771], ["O", "1a", 0.3565, 0.9184, 0.9822], ["O", "1a", 0.38, 0.0304, 0.3517], ["O", "1a", 0.3924, 0.1917, 0.2083], ["O", "1a", 0.4417, 0.1959, 0.9817], ["O", "1a", 0.4817, 0.5854, 0.7223], ["O", "1a", 0.4815, 0.4104, 0.8512], ["O", "1a", 0.4792, 0.3369, 0.4876], ["O", "1a", 0.5033, 0.5186, 0.1279], ["O", "1a", 0.5313, 0.7854, 0.3642], ["O", "1a", 0.5362, 0.621, 0.5045], ["O", "1a", 0.5979, 0.914, 0.8368], ["O", "1a", 0.5993, 0.75, 0.9772], ["O", "1a", 0.6267, 0.0215, 0.2099], ["O", "1a", 0.6528, 0.124, 0.4888], ["O", "1a", 0.6551, 0.1967, 0.855], ["O", "1a", 0.6545, 0.952, 0.621], ["O", "1a", 0.6955, 0.3403, 0.3614], ["O", "1a", 0.7388, 0.3462, 0.134], ["O", "1a", 0.7517, 0.5051, 0.988], ["O", "1a", 0.7793, 0.6184, 0.3626], ["O", "1a", 0.7846, 0.5576, 0.7658], ["O", "1a", 0.8014, 0.805, 0.2077], ["O", "1a", 0.8302, 0.7369, 0.6382], ["O", "1a", 0.8497, 0.9765, 0.0754], ["O", "1a", 0.8538, 0.9181, 0.4804], ["O", "1a", 0.8856, 0.0338, 0.8638], ["O", "1a", 0.891, 0.1886, 0.7108], ["O", "1a", 0.939, 0.1962, 0.4846], ["O", "1a", 0.9801, 0.4104, 0.3514], ["O", "1a", 0.9806, 0.5859, 0.224], ["O", "1a", 0.9827, 0.3397, 0.9898]], "relaxed_in": "r²SCAN+U (U = 3 eV on Cu and 2.7 eV on Mo)", "starting_structure": "a calculated one from the Materials Project"}, "ground_state": {"method": "r²SCAN+U", "program": "dft", "energy_above_hull_meV_per_atom": 6, "magnetic_order": "ferromagnetic", "kind_of_order_is_decided_in_this_method": false}, "notes_on_the_results": {"notes": ["By Löwdin's projections, Cu's d orbitals hold 9.21 electrons, and dxy + dx²−y² − (dxz + dyz)/2 − dz² is −0.69, with z along the axis of Vzz. These counts move charge from anions to cations, so they compare only between sites with like neighbours, and to about 0.03 electron. A positive imbalance makes Vzz more positive, but uneven p orbitals, which aren't counted, often outweigh it.", "Where the asymmetry is near 1, Vzz's sign and axis say little.", "The remaining notes are on the crystal's structure and ground state.", "The magnetic order is undecided, since the lowest states are too close to rank with confidence. The spins lie 9.7 Å or more apart and hardly couple, so they would be paramagnetic at all but the lowest temperatures.", "The electrons with a U may settle in several states, and this is the lowest that a search found in this cell."]}, "run_times": {"this_property": ["r²SCAN+U single point with electric field gradients (72 atoms, 48 k-points, spin-polarised): 11 min on 16 vCPUs (AMD EPYC).", "r²SCAN+U single point (72 atoms, 48 k-points, spin-polarised): 32 min on 16 vCPUs (Intel Xeon).", "Together these used 12 vCPU-hours."]}}